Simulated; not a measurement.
{"material": "Al₀.₃₁₂₅Ga₀.₆₈₇₅N/In₀.₁₂₅Al₀.₈₇₅N on AlN(0001)", "family": "junctions of wurtzite nitrides and oxides", "design": {"substrate": "AlN", "face": "0001", "first": "Al0.3125Ga0.6875N", "second": "In0.125Al0.875N"}, "junction": "Al₀.₃₁₂₅Ga₀.₆₈₇₅N/In₀.₁₂₅Al₀.₈₇₅N on AlN(0001)", "substrate": "AlN", "face": "0001", "method": "VASP. Each layer is strained to the substrate's lattice and relaxed in r²SCAN+rVV10. Its band edges are HSE06's, plus the shift that spin–orbit coupling gives the valence edge in r²SCAN. A superlattice of the two, relaxed in r²SCAN, lines them up. An alloy's conduction edge is the centre of its lowest unfolded valley.", "check_against_measurements": {"summary": "Against ten measured wurtzite junctions, all with GaN or ZnO as one side, changes in the barrier for holes were worse than predicting none. That comes from ScAlN on GaN, which missed a second-hand value (Jin et al., 2020, as quoted by Lonergan et al., 2026) by 0.79 eV. Our DFT code gives the same barrier within 0.01, and the cause is unchecked. Scandium was left out of these rules after that was seen. The other nine missed by 0.07 on average, where their measured barriers average only 0.11 and none is over 0.25, so they miss the bar too. Of four barriers for electrons, two came out at about half the measured value, and one at over twice it. Larger barriers are unchecked, and the gaps weren't scored.", "properties": {"barrier for electrons": {"bar": "missed, with only four measured junctions against the six needed, which were 0.18 eV off on barriers that average 0.33", "least_change_taken_as_resolved": "0.35 eV"}, "barrier for holes": {"bar": "missed, with an error in a change of 0.25 eV, or 0.09 without one junction with scandium, where predicting no change has 0.17 and the bar is half of that", "least_change_taken_as_resolved": "0.35 eV"}}, "failed": {"barrier for holes, counting one junction with scandium, which was then left out of the family": "an error in a change of 0.25 eV, against a bar of 0.09 and 0.17 for predicting no change"}}, "limits": "The atoms are at rest and the interfaces abrupt. Each layer is taken as coherent and uniform, whether or not it could be grown so. This method's gaps are mostly too small, by up to about 0.3 eV in cubic III–V compounds, 0.5 in cubic II–VI ones and 0.9 in ZnO, so it can close a narrow gap that is really open. On this polar face the layers' polarisation gives them fields. The barriers are the steps at the interfaces, without those. An alloy's small cell can split its top valence bands without any strain, which lifts its valence edge. The small cell also mixes the valleys, so the conduction edge can lie 0.3 eV above the cell's lowest level, and is then uncertain by about 0.1. The line-up is the mean over two cuts of the alloy's cell, of which the first is shown.", "definition": "A barrier is the step in energy that a carrier meets in passing from the first layer into the second, as the mean of the superlattice's two interfaces. For electrons it is the second layer's conduction edge less the first's, and for holes the first layer's valence edge less the second's.", "barriers_eV": {"HSE06": {"electrons": 0.222, "holes": 0.273}, "HSE06 with spin–orbit coupling": {"electrons": 0.222, "holes": 0.274}}, "alignment_as_calculated": "of type I, with both carriers in the first layer, though its smaller barrier is near enough to zero for the method's error to change the type", "fields_along_0001_in_the_superlattices_layers_MV_per_cm": [-1.3, 2.1], "first_layer": {"material": "Al0.3125Ga0.6875N", "cell": "one special quasirandom structure of 32 atoms", "unstrained_a_by_Vegards_law_A": 3.157, "mean_strain_in_plane_percent": -1.74, "strain_along_growth_axis_percent": 1.0, "mean_tensile_stress_in_plane_GPa": -8.4, "mean_bond_lengths_A": {"Al–N": 1.879, "Ga–N": 1.928}, "band_gap_eV": {"HSE06": 3.967, "HSE06 with spin–orbit coupling": 3.965}, "HSE06_valleys_above_conduction_edge_eV": {"Γ": [0.0], "U": [1.58, 1.57, 1.57], "K": [2.06], "M": [2.69, 2.66, 2.67]}, "r2SCAN_splitting_of_top_two_valence_bands_by_strain_and_the_cells_low_symmetry_eV": 0.011, "structure_before_relaxing": {"cell_A": [[6.204, 0.0, 0.0], [-3.102, 5.373, 0.0], [0.0, 0.0, 10.338]], "symbols": ["Al", "N", "Ga", "N", "Al", "N", "Ga", "N", "Al", "N", "Ga", "N", "Ga", "N", "Ga", "N", "Ga", "N", "Al", "N", "Ga", "N", "Ga", "N", "Al", "N", "Ga", "N", "Ga", "N", "Ga", "N"], "positions_A": [[-0.0, 1.791, 1.292], [-0.0, 1.791, 3.231], [1.551, 0.895, 3.877], [1.551, 0.895, 0.646], [-0.0, 1.791, 6.462], [-0.0, 1.791, 8.4], [1.551, 0.895, 9.046], [1.551, 0.895, 5.815], [-1.551, 4.477, 1.292], [-1.551, 4.477, 3.231], [-0.0, 3.582, 3.877], [-0.0, 3.582, 0.646], [-1.551, 4.477, 6.462], [-1.551, 4.477, 8.4], [-0.0, 3.582, 9.046], [-0.0, 3.582, 5.815], [3.102, 1.791, 1.292], [3.102, 1.791, 3.231], [4.653, 0.895, 3.877], [4.653, 0.895, 0.646], [3.102, 1.791, 6.462], [3.102, 1.791, 8.4], [4.653, 0.895, 9.046], [4.653, 0.895, 5.815], [1.551, 4.477, 1.292], [1.551, 4.477, 3.231], [3.102, 3.582, 3.877], [3.102, 3.582, 0.646], [1.551, 4.477, 6.462], [1.551, 4.477, 8.4], [3.102, 3.582, 9.046], [3.102, 3.582, 5.815]]}, "structure_after_relaxing": {"cell_A": [[6.204, 0.0, 0.0], [-3.102, 5.373, 0.0], [0.0, 0.0, 10.333]], "symbols": ["Al", "N", "Ga", "N", "Al", "N", "Ga", "N", "Al", "N", "Ga", "N", "Ga", "N", "Ga", "N", "Ga", "N", "Al", "N", "Ga", "N", "Ga", "N", "Al", "N", "Ga", "N", "Ga", "N", "Ga", "N"], "positions_A": [[-0.003, 1.79, 1.302], [-0.035, 1.771, 3.186], [1.541, 0.894, 3.872], [1.514, 0.88, 0.677], [-0.006, 1.789, 6.444], [-0.003, 1.794, 8.334], [1.541, 0.901, 9.057], [1.517, 0.913, 5.819], [-1.549, 4.478, 1.289], [-1.549, 4.48, 3.169], [0.0, 3.579, 3.861], [0.002, 3.578, 0.702], [-1.547, 4.477, 6.465], [-1.548, 4.475, 8.405], [0.002, 3.572, 9.072], [0.001, 3.543, 5.808], [3.104, 1.786, 1.308], [3.135, 1.769, 3.251], [4.662, 0.893, 3.864], [4.69, 0.877, 0.672], [3.11, 1.786, 6.451], [3.104, 1.79, 8.4], [4.663, 0.898, 9.06], [4.691, 0.913, 5.759], [1.548, 4.481, 1.301], [1.548, 4.519, 3.191], [3.101, 3.59, 3.861], [3.099, 3.619, 0.689], [1.549, 4.484, 6.453], [1.548, 4.478, 8.395], [3.1, 3.584, 9.073], [3.103, 3.585, 5.797]]}}, "second_layer": {"material": "In0.125Al0.875N", "cell": "one special quasirandom structure of 32 atoms", "unstrained_a_by_Vegards_law_A": 3.157, "mean_strain_in_plane_percent": -1.74, "strain_along_growth_axis_percent": 1.14, "mean_tensile_stress_in_plane_GPa": -8.2, "mean_bond_lengths_A": {"Al–N": 1.885, "In–N": 2.076}, "band_gap_eV": {"HSE06": 4.462, "HSE06 with spin–orbit coupling": 4.462}, "HSE06_valleys_above_conduction_edge_eV": {"Γ": [0.0], "U": [1.21, 1.26, 1.21], "K": [1.4], "M": [2.06, 2.16, 2.06]}, "r2SCAN_splitting_of_top_two_valence_bands_by_strain_and_the_cells_low_symmetry_eV": 0.077, "structure_before_relaxing": {"cell_A": [[6.204, 0.0, 0.0], [-3.102, 5.373, 0.0], [0.0, 0.0, 10.233]], "symbols": ["In", "N", "Al", "N", "Al", "N", "Al", "N", "Al", "N", "In", "N", "Al", "N", "Al", "N", "Al", "N", "Al", "N", "Al", "N", "Al", "N", "Al", "N", "Al", "N", "Al", "N", "Al", "N"], "positions_A": [[-0.0, 1.791, 1.279], [-0.0, 1.791, 3.198], [1.551, 0.895, 3.838], [1.551, 0.895, 0.64], [-0.0, 1.791, 6.396], [-0.0, 1.791, 8.315], [1.551, 0.895, 8.954], [1.551, 0.895, 5.756], [-1.551, 4.477, 1.279], [-1.551, 4.477, 3.198], [-0.0, 3.582, 3.838], [-0.0, 3.582, 0.64], [-1.551, 4.477, 6.396], [-1.551, 4.477, 8.315], [-0.0, 3.582, 8.954], [-0.0, 3.582, 5.756], [3.102, 1.791, 1.279], [3.102, 1.791, 3.198], [4.653, 0.895, 3.838], [4.653, 0.895, 0.64], [3.102, 1.791, 6.396], [3.102, 1.791, 8.315], [4.653, 0.895, 8.954], [4.653, 0.895, 5.756], [1.551, 4.477, 1.279], [1.551, 4.477, 3.198], [3.102, 3.582, 3.838], [3.102, 3.582, 0.64], [1.551, 4.477, 6.396], [1.551, 4.477, 8.315], [3.102, 3.582, 8.954], [3.102, 3.582, 5.756]]}, "structure_after_relaxing": {"cell_A": [[6.204, 0.0, 0.0], [-3.102, 5.373, 0.0], [0.0, 0.0, 10.241]], "symbols": ["In", "N", "Al", "N", "Al", "N", "Al", "N", "Al", "N", "In", "N", "Al", "N", "Al", "N", "Al", "N", "Al", "N", "Al", "N", "Al", "N", "Al", "N", "Al", "N", "Al", "N", "Al", "N"], "positions_A": [[-0.0, 1.782, 1.286], [-0.0, 1.664, 3.379], [1.564, 0.88, 3.88], [1.681, 0.839, 0.543], [0.0, 1.753, 6.446], [-0.0, 1.773, 8.353], [1.572, 0.89, 8.92], [1.561, 0.873, 5.794], [-1.556, 4.494, 1.21], [-1.668, 4.561, 3.104], [0.0, 3.639, 3.927], [0.0, 3.721, 0.556], [-1.578, 4.474, 6.457], [-1.576, 4.475, 8.335], [0.0, 3.596, 8.904], [0.0, 3.576, 6.029], [3.102, 1.781, 1.258], [3.102, 1.789, 3.208], [4.64, 0.88, 3.88], [4.523, 0.839, 0.543], [3.102, 1.793, 6.39], [3.102, 1.802, 8.282], [4.632, 0.89, 8.92], [4.643, 0.873, 5.794], [1.556, 4.494, 1.21], [1.668, 4.561, 3.104], [3.102, 3.6, 3.799], [3.102, 3.569, 0.624], [1.578, 4.474, 6.457], [1.576, 4.475, 8.335], [3.102, 3.57, 8.959], [3.102, 3.583, 5.736]]}}, "superlattice_before_relaxing": {"cell_A": [[6.204, 0.0, 0.0], [-3.102, 5.373, 0.0], [0.0, 0.0, 30.861]], "symbols": ["Al", "N", "Ga", "N", "Al", "N", "Ga", "N", "Al", "N", "Ga", "N", "Ga", "N", "Ga", "N", "Ga", "N", "Al", "N", "Ga", "N", "Ga", "N", "Al", "N", "Ga", "N", "Ga", "N", "Ga", "N", "Al", "N", "Ga", "N", "Al", "N", "Ga", "N", "Ga", "N", "Al", "N", "Al", "N", "Ga", "N", "In", "N", "Al", "N", "Al", "N", "Al", "N", "Al", "N", "In", "N", "Al", "N", "Al", "N", "Al", "N", "Al", "N", "Al", "N", "Al", "N", "Al", "N", "Al", "N", "Al", "N", "Al", "N", "In", "N", "Al", "N", "Al", "N", "In", "N", "Al", "N", "Al", "N", "Al", "N", "Al", "N"], "positions_A": [[-0.003, 1.79, 1.302], [-0.035, 1.771, 3.186], [1.541, 0.894, 3.872], [1.514, 0.88, 0.677], [-0.006, 1.789, 6.444], [-0.003, 1.794, 8.334], [1.541, 0.901, 9.057], [1.517, 0.913, 5.819], [-1.549, 4.478, 1.289], [-1.549, 4.48, 3.169], [0.0, 3.579, 3.861], [0.002, 3.578, 0.702], [-1.547, 4.477, 6.465], [-1.548, 4.475, 8.405], [0.002, 3.572, 9.072], [0.001, 3.543, 5.808], [3.104, 1.786, 1.308], [3.135, 1.769, 3.251], [4.662, 0.893, 3.864], [4.69, 0.877, 0.672], [3.11, 1.786, 6.451], [3.104, 1.79, 8.4], [4.663, 0.898, 9.06], [4.691, 0.913, 5.759], [1.548, 4.481, 1.301], [1.548, 4.519, 3.191], [3.101, 3.59, 3.861], [3.099, 3.619, 0.689], [1.549, 4.484, 6.453], [1.548, 4.478, 8.395], [3.1, 3.584, 9.073], [3.103, 3.585, 5.797], [-0.003, 1.79, 11.635], [-0.035, 1.771, 13.519], [1.541, 0.894, 14.205], [1.514, 0.88, 11.01], [-1.549, 4.478, 11.622], [-1.549, 4.48, 13.502], [0.0, 3.579, 14.193], [0.002, 3.578, 11.034], [3.104, 1.786, 11.641], [3.135, 1.769, 13.584], [4.662, 0.893, 14.196], [4.69, 0.877, 11.005], [1.548, 4.481, 11.633], [1.548, 4.519, 13.524], [3.101, 3.59, 14.193], [3.099, 3.619, 11.022], [0.0, 1.782, 16.785], [0.0, 1.664, 18.877], [1.564, 0.88, 19.379], [1.681, 0.839, 16.042], [-0.0, 1.753, 21.945], [-0.0, 1.773, 23.852], [1.572, 0.89, 24.419], [1.561, 0.873, 21.292], [-1.556, 4.494, 16.709], [-1.668, 4.561, 18.602], [-0.0, 3.639, 19.426], [-0.0, 3.721, 16.055], [-1.578, 4.474, 21.956], [-1.576, 4.475, 23.834], [0.0, 3.596, 24.403], [0.0, 3.576, 21.528], [3.102, 1.781, 16.757], [3.102, 1.789, 18.707], [4.64, 0.88, 19.379], [4.523, 0.839, 16.042], [3.102, 1.793, 21.888], [3.102, 1.802, 23.781], [4.632, 0.89, 24.419], [4.643, 0.873, 21.292], [1.556, 4.494, 16.709], [1.668, 4.561, 18.602], [3.102, 3.6, 19.297], [3.102, 3.569, 16.123], [1.578, 4.474, 21.956], [1.576, 4.475, 23.834], [3.102, 3.57, 24.458], [3.102, 3.583, 21.234], [0.0, 1.782, 27.026], [0.0, 1.664, 29.119], [1.564, 0.88, 29.62], [1.681, 0.839, 26.284], [-1.556, 4.494, 26.95], [-1.668, 4.561, 28.844], [-0.0, 3.639, 29.667], [-0.0, 3.721, 26.297], [3.102, 1.781, 26.998], [3.102, 1.789, 28.948], [4.64, 0.88, 29.62], [4.523, 0.839, 26.284], [1.556, 4.494, 26.95], [1.668, 4.561, 28.844], [3.102, 3.6, 29.539], [3.102, 3.569, 26.364]]}, "superlattice_after_relaxing": {"cell_A": [[6.204, 0.0, 0.0], [-3.102, 5.373, 0.0], [0.0, 0.0, 30.861]], "symbols": ["Al", "N", "Ga", "N", "Al", "N", "Ga", "N", "Al", "N", "Ga", "N", "Ga", "N", "Ga", "N", "Ga", "N", "Al", "N", "Ga", "N", "Ga", "N", "Al", "N", "Ga", "N", "Ga", "N", "Ga", "N", "Al", "N", "Ga", "N", "Al", "N", "Ga", "N", "Ga", "N", "Al", "N", "Al", "N", "Ga", "N", "In", "N", "Al", "N", "Al", "N", "Al", "N", "Al", "N", "In", "N", "Al", "N", "Al", "N", "Al", "N", "Al", "N", "Al", "N", "Al", "N", "Al", "N", "Al", "N", "Al", "N", "Al", "N", "In", "N", "Al", "N", "Al", "N", "In", "N", "Al", "N", "Al", "N", "Al", "N", "Al", "N"], "positions_A": [[-0.002, 1.746, 1.298], [-0.035, 1.741, 3.187], [1.544, 0.886, 3.877], [1.532, 0.851, 0.64], [-0.007, 1.784, 6.435], [-0.004, 1.792, 8.325], [1.536, 0.9, 9.051], [1.518, 0.908, 5.822], [-1.571, 4.472, 1.323], [-1.567, 4.472, 3.194], [-0.001, 3.562, 3.835], [0.003, 3.571, 0.893], [-1.543, 4.47, 6.459], [-1.547, 4.475, 8.399], [0.001, 3.568, 9.06], [-0.001, 3.534, 5.794], [3.106, 1.784, 1.281], [3.136, 1.761, 3.235], [4.66, 0.885, 3.867], [4.674, 0.848, 0.632], [3.109, 1.777, 6.458], [3.103, 1.786, 8.403], [4.665, 0.896, 9.053], [4.687, 0.91, 5.76], [1.572, 4.475, 1.334], [1.564, 4.511, 3.215], [3.1, 3.571, 3.883], [3.101, 3.618, 0.601], [1.542, 4.478, 6.442], [1.543, 4.478, 8.385], [3.098, 3.585, 9.051], [3.102, 3.574, 5.812], [-0.004, 1.795, 11.636], [-0.036, 1.78, 13.537], [1.563, 0.892, 14.165], [1.508, 0.884, 11.004], [-1.554, 4.478, 11.599], [-1.559, 4.477, 13.476], [-0.001, 3.607, 14.176], [0.001, 3.578, 11.025], [3.103, 1.798, 11.61], [3.134, 1.788, 13.54], [4.638, 0.89, 14.158], [4.693, 0.88, 10.999], [1.551, 4.48, 11.612], [1.556, 4.517, 13.497], [3.1, 3.59, 14.194], [3.097, 3.626, 10.995], [-0.011, 1.78, 16.808], [0.0, 1.67, 18.896], [1.567, 0.889, 19.395], [1.674, 0.838, 16.089], [0.001, 1.759, 21.954], [0.001, 1.777, 23.854], [1.574, 0.894, 24.42], [1.562, 0.88, 21.302], [-1.562, 4.5, 16.752], [-1.669, 4.567, 18.632], [0.005, 3.646, 19.439], [-0.003, 3.73, 16.121], [-1.577, 4.479, 21.962], [-1.576, 4.48, 23.833], [0.001, 3.601, 24.402], [0.001, 3.581, 21.536], [3.108, 1.783, 16.765], [3.106, 1.794, 18.716], [4.641, 0.889, 19.4], [4.526, 0.838, 16.027], [3.102, 1.798, 21.899], [3.103, 1.807, 23.783], [4.632, 0.895, 24.421], [4.643, 0.879, 21.304], [1.558, 4.508, 16.737], [1.673, 4.573, 18.622], [3.102, 3.605, 19.317], [3.101, 3.582, 16.166], [1.578, 4.479, 21.965], [1.578, 4.48, 23.835], [3.103, 3.575, 24.458], [3.101, 3.587, 21.245], [0.002, 1.788, 27.013], [0.002, 1.67, 29.098], [1.564, 0.881, 29.599], [1.683, 0.842, 26.279], [-1.554, 4.497, 26.943], [-1.666, 4.56, 28.83], [0.004, 3.643, 29.658], [0.001, 3.726, 26.287], [3.103, 1.785, 26.992], [3.103, 1.792, 28.936], [4.643, 0.88, 29.595], [4.524, 0.843, 26.279], [1.557, 4.497, 26.94], [1.67, 4.56, 28.826], [3.103, 3.604, 29.526], [3.104, 3.572, 26.356]]}, "run_times": ["r²SCAN+rVV10 relaxation of a strained layer in VASP, 2 runs (32 atoms): 805 to 1,829 s each on 16 vCPUs (AMD EPYC).", "r²SCAN and HSE06 levels of a strained layer in VASP, 2 runs (32 atoms): 829 to 1,701 s each on 16 vCPUs (AMD EPYC, Intel Xeon).", "r²SCAN levels of a strained layer, without and with spin–orbit coupling, in VASP, 2 runs (32 atoms): 516 to 857 s each on 16 vCPUs (AMD EPYC, Intel Xeon).", "r²SCAN relaxation of the superlattice in VASP, 2 runs (96 atoms): 2,125 to 2,270 s each on 60 vCPUs (AMD EPYC)."]}